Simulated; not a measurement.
{"series": "Hf0.5Zr0.5O2 with 1 Ca on cation sites, 1 anion vacancy and n uncompensated anion vacancies, in a cell of 32 formula units, stress-free", "what_changes": "the number n", "about": "These values are gathered from the members' own records, and the series may have further members that aren't given here. A pair of members is compared in the methods that have both. The methods disagree on it if two put it in opposite orders, each by more than any stated margin, and it's otherwise too close to tell if one is within that margin. Signs are counted likewise. A percentage is null where the mean size is within the margin. Agreement between methods doesn't show that they're right.", "quantities": [{"quantity": "the monoclinic (P2₁/c) phase's energy over the polar phase's, in meV per formula unit", "methods_and_checks": ["DFT, from structures that the learned potential PET-MAD proposed. Each semilocal functional has its own relaxations, and any other method is a single point on those of r²SCAN+rVV10. The nearest checks against measurements follow, for r²SCAN+rVV10. The tetragonal phase's energy over the monoclinic's at 0 K, against the heats of that change in hot HfO2 and ZrO2: 28% too high on 2 values (mark 30%); the change is 98% off. This missed our marks. Whether the dopants with which one lab found a high remanent polarisation (Y, La, Sr, Ba, Nd, Sm and Er) favour polar over monoclinic HfO2, at 6.25%, more than those with a low one (Al, Ga, In, Mg, Co and Ni): 42 of 42 pairs go the right way. This met our marks. The order within either group wasn't tested. Which way HfO2's phases move with more Y, Sr, Ba, Mg or Ce, against experiment: 5 of 6 go the right way. This met our marks. The wrong one is Mg's."], "members": [{"member": "n = 0 (Zr16Hf15CaO63)", "r²SCAN+rVV10": -32.0, "r²SCAN": -48.5, "PBEsol": -49.1, "LDA": -36.7, "HSE06": -59.7}, {"member": "n = 1 (Zr16Hf15CaO62)", "r²SCAN+rVV10": -24.0, "r²SCAN": -40.6, "PBEsol": -41.8, "LDA": -28.8, "HSE06": -51.7}, {"member": "n = 2 (Zr16Hf15CaO61)", "note": "Its own record lists a doubt. In the monoclinic phase the DFT code warned of no_initial_moments.", "r²SCAN+rVV10": -20.0, "r²SCAN": -36.7, "PBEsol": -36.0, "LDA": -23.7, "HSE06": -47.2}], "agreement": {"margin": 2.0, "all methods": {"on_each_member's_sign": {"agree": 3, "disagree": 0}, "on_each_pair's_order": {"agree": 3, "disagree": 0}}, "r²SCAN against r²SCAN+rVV10": {"on_each_member's_sign": {"agree": 3, "disagree": 0}, "on_each_pair's_order": {"agree": 3, "disagree": 0}, "mean_difference": -16.6, "mean_absolute_difference_as_percent_of_the_mean_size": 65.5, "mean_absolute_difference_in_changes_between_members_as_percent_of_their_mean_size": 1.7}, "PBEsol against r²SCAN+rVV10": {"on_each_member's_sign": {"agree": 3, "disagree": 0}, "on_each_pair's_order": {"agree": 3, "disagree": 0}, "mean_difference": -17.0, "mean_absolute_difference_as_percent_of_the_mean_size": 67.0, "mean_absolute_difference_in_changes_between_members_as_percent_of_their_mean_size": 15.0}, "LDA against r²SCAN+rVV10": {"on_each_member's_sign": {"agree": 3, "disagree": 0}, "on_each_pair's_order": {"agree": 3, "disagree": 0}, "mean_difference": -4.4, "mean_absolute_difference_as_percent_of_the_mean_size": 17.4, "mean_absolute_difference_in_changes_between_members_as_percent_of_their_mean_size": 9.2}, "HSE06 against r²SCAN+rVV10": {"on_each_member's_sign": {"agree": 3, "disagree": 0}, "on_each_pair's_order": {"agree": 3, "disagree": 0}, "mean_difference": -27.5, "mean_absolute_difference_as_percent_of_the_mean_size": 108.7, "mean_absolute_difference_in_changes_between_members_as_percent_of_their_mean_size": 4.2}}}, {"quantity": "the tetragonal (P4₂/nmc) phase's energy over the polar phase's, in meV per formula unit", "methods_and_checks": ["DFT, from structures that the learned potential PET-MAD proposed. Each semilocal functional has its own relaxations, and any other method is a single point on those of r²SCAN+rVV10. The nearest checks against measurements follow, for r²SCAN+rVV10. The tetragonal phase's energy over the monoclinic's at 0 K, against the heats of that change in hot HfO2 and ZrO2: 28% too high on 2 values (mark 30%); the change is 98% off. This missed our marks. Whether the dopants with which one lab found a high remanent polarisation (Y, La, Sr, Ba, Nd, Sm and Er) favour polar over monoclinic HfO2, at 6.25%, more than those with a low one (Al, Ga, In, Mg, Co and Ni): 42 of 42 pairs go the right way. This met our marks. The order within either group wasn't tested. Which way HfO2's phases move with more Y, Sr, Ba, Mg or Ce, against experiment: 5 of 6 go the right way. This met our marks. The wrong one is Mg's."], "members": [{"member": "n = 0 (Zr16Hf15CaO63)", "r²SCAN+rVV10": 35.3, "r²SCAN": 39.1, "PBEsol": 33.5, "LDA": 20.0, "HSE06": 37.4}, {"member": "n = 1 (Zr16Hf15CaO62)", "r²SCAN+rVV10": 30.6, "r²SCAN": 33.9, "PBEsol": 29.1, "LDA": 17.1, "HSE06": 32.3}, {"member": "n = 2 (Zr16Hf15CaO61)", "note": "Its own record lists a doubt. Of the Hf and Zr that could have eight bonds in the tetragonal cell, fewer keep them in r²SCAN (62%) and PBEsol (36%) than in r²SCAN+rVV10 (98%). So that cell has distorted there, and part of the difference between the functionals is one of structure.", "r²SCAN+rVV10": 21.8, "PBEsol": 18.9, "LDA": 10.3, "HSE06": 22.5}]}, {"quantity": "the polar phase's gap, in eV", "methods_and_checks": ["DFT, from structures that the learned potential PET-MAD proposed. Each semilocal functional has its own relaxations, and any other method is a single point on those of r²SCAN+rVV10. The gap counts a defect's level. The nearest checks against measurements follow. The HSE06 gap, against a film of Hf0.5Zr0.5O2: 6% too high on 1 value (mark 10%). This met our marks."], "members": [{"member": "n = 0 (Zr16Hf15CaO63)", "r²SCAN+rVV10": 3.96, "r²SCAN": 4.04, "PBEsol": 3.56, "LDA": 3.53, "HSE06": 5.11}, {"member": "n = 1 (Zr16Hf15CaO62)", "r²SCAN+rVV10": 1.64, "r²SCAN": 1.67, "PBEsol": 1.34, "LDA": 1.26, "HSE06": 2.32}, {"member": "n = 2 (Zr16Hf15CaO61)", "r²SCAN+rVV10": 1.25, "r²SCAN": 1.24, "PBEsol": 0.94, "LDA": 0.9, "HSE06": 1.84}], "agreement": {"margin": 0.03, "all methods": {"on_each_member's_sign": {"agree": 3, "disagree": 0}, "on_each_pair's_order": {"agree": 3, "disagree": 0}}, "r²SCAN against r²SCAN+rVV10": {"on_each_member's_sign": {"agree": 3, "disagree": 0}, "on_each_pair's_order": {"agree": 3, "disagree": 0}, "mean_difference": 0.0333, "mean_absolute_difference_as_percent_of_the_mean_size": 1.8, "mean_absolute_difference_in_changes_between_members_as_percent_of_their_mean_size": 3.3}, "PBEsol against r²SCAN+rVV10": {"on_each_member's_sign": {"agree": 3, "disagree": 0}, "on_each_pair's_order": {"agree": 3, "disagree": 0}, "mean_difference": -0.337, "mean_absolute_difference_as_percent_of_the_mean_size": 14.7, "mean_absolute_difference_in_changes_between_members_as_percent_of_their_mean_size": 3.7}, "LDA against r²SCAN+rVV10": {"on_each_member's_sign": {"agree": 3, "disagree": 0}, "on_each_pair's_order": {"agree": 3, "disagree": 0}, "mean_difference": -0.387, "mean_absolute_difference_as_percent_of_the_mean_size": 16.9, "mean_absolute_difference_in_changes_between_members_as_percent_of_their_mean_size": 3.0}, "HSE06 against r²SCAN+rVV10": {"on_each_member's_sign": {"agree": 3, "disagree": 0}, "on_each_pair's_order": {"agree": 3, "disagree": 0}, "mean_difference": 0.807, "mean_absolute_difference_as_percent_of_the_mean_size": 35.3, "mean_absolute_difference_in_changes_between_members_as_percent_of_their_mean_size": 20.7}}}, {"quantity": "the barrier to uniform reversal by the tetragonal structure, in meV per formula unit", "methods_and_checks": ["DFT, from structures that the learned potential PET-MAD proposed. Each semilocal functional has its own relaxations, and any other method is a single point on those of r²SCAN+rVV10. A barrier is its top over the starting state, so it leaves out the larger climb from any lower structure on the way. Barriers have no measured values. The nearest checks against measurements follow, for r²SCAN+rVV10. The steepest slope of a uniform reversal's energy against its polarisation, on the route where it's least, against the coercive fields along c of (111) HfO2 films with Ce, Y or Zr: 7.7 times as large on 5 values (mark 50%). This missed our marks. Films switch by nuclei and moving walls."], "members": [{"member": "n = 0 (Zr16Hf15CaO63)", "r²SCAN+rVV10": 48.4, "r²SCAN": 48.1, "PBEsol": 46.2, "LDA": 42.7, "HSE06": 46.1}, {"member": "n = 1 (Zr16Hf15CaO62)", "r²SCAN+rVV10": 51.0, "r²SCAN": 50.0, "PBEsol": 49.1, "LDA": 47.9, "HSE06": 47.4}, {"member": "n = 2 (Zr16Hf15CaO61)", "note": "Its own record lists a doubt. On the route by the tetragonal structure, in r²SCAN+rVV10, r²SCAN, PBEsol and LDA, an atom ends on another site than its own, as when it fills a vacancy. That hop is part of the route's energies and of the charge that it moves. In images of the route by the tetragonal structure, the DFT code warned of no_initial_moments. In the top of the route by the tetragonal structure the DFT code warned of no_initial_moments.", "r²SCAN+rVV10": 63.2, "r²SCAN": 61.2, "PBEsol": 55.8, "LDA": 53.7, "HSE06": 62.1}], "agreement": {"margin": 2.0, "all methods": {"on_each_member's_sign": {"agree": 3, "disagree": 0}, "on_each_pair's_order": {"agree": 2, "disagree": 0, "too_close_to_tell": 1}}, "r²SCAN against r²SCAN+rVV10": {"on_each_member's_sign": {"agree": 3, "disagree": 0}, "on_each_pair's_order": {"agree": 2, "disagree": 0, "too_close_to_tell": 1}, "mean_difference": -1.1, "mean_absolute_difference_as_percent_of_the_mean_size": 2.0, "mean_absolute_difference_in_changes_between_members_as_percent_of_their_mean_size": 11.5}, "PBEsol against r²SCAN+rVV10": {"on_each_member's_sign": {"agree": 3, "disagree": 0}, "on_each_pair's_order": {"agree": 3, "disagree": 0}, "mean_difference": -3.83, "mean_absolute_difference_as_percent_of_the_mean_size": 7.1, "mean_absolute_difference_in_changes_between_members_as_percent_of_their_mean_size": 37.2}, "LDA against r²SCAN+rVV10": {"on_each_member's_sign": {"agree": 3, "disagree": 0}, "on_each_pair's_order": {"agree": 3, "disagree": 0}, "mean_difference": -6.1, "mean_absolute_difference_as_percent_of_the_mean_size": 11.3, "mean_absolute_difference_in_changes_between_members_as_percent_of_their_mean_size": 43.2}, "HSE06 against r²SCAN+rVV10": {"on_each_member's_sign": {"agree": 3, "disagree": 0}, "on_each_pair's_order": {"agree": 2, "disagree": 0, "too_close_to_tell": 1}, "mean_difference": -2.33, "mean_absolute_difference_as_percent_of_the_mean_size": 4.3, "mean_absolute_difference_in_changes_between_members_as_percent_of_their_mean_size": 16.9}}}, {"quantity": "the barrier to uniform reversal across the cation planes, in meV per formula unit", "methods_and_checks": ["DFT, from structures that the learned potential PET-MAD proposed. Each semilocal functional has its own relaxations, and any other method is a single point on those of r²SCAN+rVV10. A barrier is its top over the starting state, so it leaves out the larger climb from any lower structure on the way. Barriers have no measured values. The nearest checks against measurements follow, for r²SCAN+rVV10. The steepest slope of a uniform reversal's energy against its polarisation, on the route where it's least, against the coercive fields along c of (111) HfO2 films with Ce, Y or Zr: 7.7 times as large on 5 values (mark 50%). This missed our marks. Films switch by nuclei and moving walls."], "members": [{"member": "n = 0 (Zr16Hf15CaO63)", "r²SCAN+rVV10": 149.7, "r²SCAN": 161.6, "PBEsol": 152.1, "LDA": 149.7, "HSE06": 179.5}, {"member": "n = 1 (Zr16Hf15CaO62)", "r²SCAN+rVV10": 148.6, "r²SCAN": 161.1, "PBEsol": 149.2, "LDA": 146.6, "HSE06": 178.5}, {"member": "n = 2 (Zr16Hf15CaO61)", "note": "No value, for a reason that its own record gives."}], "agreement": {"margin": 2.0, "all methods": {"on_each_member's_sign": {"agree": 2, "disagree": 0}, "on_each_pair's_order": {"agree": 0, "disagree": 0, "too_close_to_tell": 1}}, "r²SCAN against r²SCAN+rVV10": {"on_each_member's_sign": {"agree": 2, "disagree": 0}, "on_each_pair's_order": {"agree": 0, "disagree": 0, "too_close_to_tell": 1}, "mean_difference": 12.2, "mean_absolute_difference_as_percent_of_the_mean_size": 8.2, "mean_absolute_difference_in_changes_between_members_as_percent_of_their_mean_size": null}, "PBEsol against r²SCAN+rVV10": {"on_each_member's_sign": {"agree": 2, "disagree": 0}, "on_each_pair's_order": {"agree": 0, "disagree": 0, "too_close_to_tell": 1}, "mean_difference": 1.5, "mean_absolute_difference_as_percent_of_the_mean_size": 1.0, "mean_absolute_difference_in_changes_between_members_as_percent_of_their_mean_size": null}, "LDA against r²SCAN+rVV10": {"on_each_member's_sign": {"agree": 2, "disagree": 0}, "on_each_pair's_order": {"agree": 0, "disagree": 0, "too_close_to_tell": 1}, "mean_difference": -1.0, "mean_absolute_difference_as_percent_of_the_mean_size": 0.7, "mean_absolute_difference_in_changes_between_members_as_percent_of_their_mean_size": null}, "HSE06 against r²SCAN+rVV10": {"on_each_member's_sign": {"agree": 2, "disagree": 0}, "on_each_pair's_order": {"agree": 0, "disagree": 0, "too_close_to_tell": 1}, "mean_difference": 29.9, "mean_absolute_difference_as_percent_of_the_mean_size": 20.0, "mean_absolute_difference_in_changes_between_members_as_percent_of_their_mean_size": null}}}, {"quantity": "the polarisation that reverses by the tetragonal structure, in μC/cm²", "methods_and_checks": ["DFT, from structures that the learned potential PET-MAD proposed. Each semilocal functional has its own relaxations, and any other method is a single point on those of r²SCAN+rVV10. The nearest checks against measurements follow, for r²SCAN+rVV10. The polarisation by the tetragonal route, against spontaneous ones inferred from Y-doped HfO2 films: 12% off on 3 values (mark 20%). This met our marks. That polarisation, against √3 times the remanent one of (111) HfO2 films with Ce, Y or Zr: 2.1 times as large on 5 values (mark 20%); the changes are 46% off; 2 of 2 go the right way. This missed our marks. A remanent value counts only the part of a film that is polar and switches."], "members": [{"member": "n = 0 (Zr16Hf15CaO63)", "r²SCAN+rVV10": 48.7, "r²SCAN": 47.2, "PBEsol": 49.5, "LDA": 51.4}, {"member": "n = 1 (Zr16Hf15CaO62)", "r²SCAN+rVV10": 48.7, "r²SCAN": 47.1, "PBEsol": 49.6, "LDA": 51.4}, {"member": "n = 2 (Zr16Hf15CaO61)", "note": "No value, for a reason that its own record gives."}], "agreement": {"margin": 0.3, "all methods": {"on_each_member's_sign": {"agree": 2, "disagree": 0}, "on_each_pair's_order": {"agree": 0, "disagree": 0, "too_close_to_tell": 1}}, "r²SCAN against r²SCAN+rVV10": {"on_each_member's_sign": {"agree": 2, "disagree": 0}, "on_each_pair's_order": {"agree": 0, "disagree": 0, "too_close_to_tell": 1}, "mean_difference": -1.55, "mean_absolute_difference_as_percent_of_the_mean_size": 3.2, "mean_absolute_difference_in_changes_between_members_as_percent_of_their_mean_size": null}, "PBEsol against r²SCAN+rVV10": {"on_each_member's_sign": {"agree": 2, "disagree": 0}, "on_each_pair's_order": {"agree": 0, "disagree": 0, "too_close_to_tell": 1}, "mean_difference": 0.85, "mean_absolute_difference_as_percent_of_the_mean_size": 1.7, "mean_absolute_difference_in_changes_between_members_as_percent_of_their_mean_size": null}, "LDA against r²SCAN+rVV10": {"on_each_member's_sign": {"agree": 2, "disagree": 0}, "on_each_pair's_order": {"agree": 0, "disagree": 0, "too_close_to_tell": 1}, "mean_difference": 2.7, "mean_absolute_difference_as_percent_of_the_mean_size": 5.5, "mean_absolute_difference_in_changes_between_members_as_percent_of_their_mean_size": null}}}, {"quantity": "the polarisation that reverses across the cation planes, in μC/cm²", "methods_and_checks": ["DFT, from structures that the learned potential PET-MAD proposed. Each semilocal functional has its own relaxations, and any other method is a single point on those of r²SCAN+rVV10. The nearest checks against measurements follow, for r²SCAN+rVV10. The polarisation by the tetragonal route, against spontaneous ones inferred from Y-doped HfO2 films: 12% off on 3 values (mark 20%). This met our marks. That polarisation, against √3 times the remanent one of (111) HfO2 films with Ce, Y or Zr: 2.1 times as large on 5 values (mark 20%); the changes are 46% off; 2 of 2 go the right way. This missed our marks. A remanent value counts only the part of a film that is polar and switches."], "members": [{"member": "n = 0 (Zr16Hf15CaO63)", "r²SCAN+rVV10": 66.1, "r²SCAN": 67.1, "PBEsol": 65.7, "LDA": 65.8}, {"member": "n = 1 (Zr16Hf15CaO62)", "r²SCAN+rVV10": 66.5, "r²SCAN": 67.7, "PBEsol": 66.3, "LDA": 66.4}, {"member": "n = 2 (Zr16Hf15CaO61)", "note": "Its own record lists a doubt. In images of the route across the cation planes, the DFT code warned of lost_moment and no_initial_moments.", "r²SCAN+rVV10": 67.7, "PBEsol": 67.1}], "agreement": {"margin": 0.3, "all methods": {"on_each_member's_sign": {"agree": 3, "disagree": 0}, "on_each_pair's_order": {"agree": 3, "disagree": 0}}, "PBEsol against r²SCAN+rVV10": {"on_each_member's_sign": {"agree": 3, "disagree": 0}, "on_each_pair's_order": {"agree": 3, "disagree": 0}, "mean_difference": -0.4, "mean_absolute_difference_as_percent_of_the_mean_size": 0.6, "mean_absolute_difference_in_changes_between_members_as_percent_of_their_mean_size": 25.0}, "r²SCAN against r²SCAN+rVV10": {"on_each_member's_sign": {"agree": 2, "disagree": 0}, "on_each_pair's_order": {"agree": 1, "disagree": 0}, "mean_difference": 1.1, "mean_absolute_difference_as_percent_of_the_mean_size": 1.7, "mean_absolute_difference_in_changes_between_members_as_percent_of_their_mean_size": 50.0}, "LDA against r²SCAN+rVV10": {"on_each_member's_sign": {"agree": 2, "disagree": 0}, "on_each_pair's_order": {"agree": 1, "disagree": 0}, "mean_difference": -0.2, "mean_absolute_difference_as_percent_of_the_mean_size": 0.3, "mean_absolute_difference_in_changes_between_members_as_percent_of_their_mean_size": 50.0}}}]}